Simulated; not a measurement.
{"formula": "Ba3W2O9", "space_group": "R-3m", "property": "phonon spectrum", "method": {"name": "harmonic phonons by finite displacements in r²SCAN", "program": "Our DFT code for the forces and phonopy 4.13 for the interpolation, with our own scripts for the force constants and sums", "known_error": "In our tests of r²SCAN, 11 of 136 crystals with a measured structure had an imaginary mode, and in 7 crystals whose lowest mode was at 20i to 73i cm⁻¹, VASP's lay within 9 cm⁻¹ of it."}, "notes": ["The force constants are from frozen waves at 4 distinct wavevectors, on a superlattice that is at least 11 Å across.", "The LO–TO splitting is from Born charges and ε∞ found by perturbation theory in our DFT code with r²SCAN.", "The optical frequencies at Γ are without the shift of the longitudinal modes.", "The zone's boundary is listed only where a wave doubles the cell.", "The dispersion's lines are in the reciprocal axes of the conventional cell, and run from Γ up to the wave that doubles the primitive cell. A point with * is interpolated, which is least sure for the lowest branches, and can make a real mode imaginary. At ζ = 0 the longitudinal modes have their shift for that direction.", "A negative frequency is an imaginary one.", "Wavevectors q are in the reciprocal axes of the conventional cell.", "The values leave out spin–orbit coupling.", "The remaining notes are on the crystal's structure and ground state.", "In a wide-gap oxide of Ti, V, Nb, Ta, Mo or W, the gap in r²SCAN is typically 0 to 15% below the measured edge of absorption, by our tests."], "caution": "Some of these results are doubtful; see the notes after them.", "values": {"has_imaginary_modes": true, "most_imaginary_frequency_cm-1": -72, "most_imaginary_at": "Γ", "highest_frequency_cm-1": 882, "optical_frequencies_at_gamma_cm-1": [-72, -72, 93, 98, 104, 104, 107, 107, 114, 132, 132, 134, 140, 140, 157, 157, 184, 193, 288, 288, 293, 293, 297, 329, 371, 371, 418, 438, 438, 440, 518, 518, 590, 711, 711, 716, 716, 864, 868], "highest_longitudinal_frequency_at_gamma_cm-1": 882, "frequencies_at_zone_boundary_cm-1": {"q = (0, 0, 3/2)": [-66, -66, 50, 50, 73, 73, 86, 97, 113, 115, 115, 117, 118, 135, 135, 156, 156, 158, 158, 184, 200, 270, 270, 291, 291, 295, 382, 382, 399, 434, 434, 434, 434, 518, 518, 700, 705, 705, 721, 721, 873, 878], "q = (1/2, 0, 1/2)": [29, 68, 73, 75, 89, 89, 93, 98, 110, 119, 130, 134, 139, 145, 146, 156, 179, 211, 213, 241, 251, 260, 307, 311, 313, 351, 370, 391, 396, 405, 409, 418, 467, 512, 529, 548, 708, 718, 751, 808, 854, 856], "q = (0, 1/2, 1)": [41, 71, 73, 81, 84, 85, 99, 103, 109, 125, 125, 128, 134, 149, 160, 162, 173, 200, 227, 234, 250, 252, 293, 310, 314, 350, 362, 383, 402, 409, 417, 418, 461, 512, 521, 574, 706, 720, 766, 788, 857, 859]}, "dispersion_cm-1": {"(ζ, 0, 0)": {"ζ = 0": [-72, 0, 0, 0, 93, 98, 104, 104, 106, 107, 114, 119, 132, 134, 135, 140, 157, 157, 184, 193, 274, 288, 288, 293, 297, 329, 371, 371, 396, 418, 437, 438, 440, 518, 545, 590, 711, 711, 716, 807, 864, 868], "ζ = 3/4*": [14, 56, 69, 72, 75, 85, 97, 103, 110, 113, 115, 129, 131, 142, 148, 148, 171, 176, 210, 217, 250, 266, 277, 296, 297, 332, 358, 376, 408, 416, 424, 428, 455, 515, 525, 596, 706, 721, 730, 790, 863, 869], "ζ = 3/2": [41, 71, 73, 81, 84, 85, 99, 103, 109, 125, 125, 128, 134, 149, 160, 162, 173, 200, 227, 234, 250, 252, 293, 310, 314, 350, 362, 383, 402, 409, 417, 418, 461, 512, 521, 574, 706, 720, 766, 788, 857, 859]}, "(ζ, ζ, 0)": {"ζ = 0": [-72, 0, 0, 0, 93, 98, 104, 104, 106, 107, 114, 119, 132, 134, 135, 140, 157, 157, 184, 193, 274, 288, 288, 293, 297, 329, 371, 371, 396, 418, 437, 438, 440, 518, 545, 590, 711, 711, 716, 807, 864, 868], "ζ = 1/3*": [47, 69, 70, 76, 92, 95, 96, 99, 100, 113, 134, 144, 149, 164, 167, 172, 177, 200, 214, 243, 251, 260, 301, 310, 346, 349, 351, 362, 378, 415, 424, 425, 463, 508, 534, 549, 710, 711, 774, 794, 853, 855], "ζ = 1/2": [41, 71, 73, 81, 84, 85, 99, 103, 109, 125, 125, 128, 134, 149, 160, 162, 173, 200, 227, 234, 250, 252, 293, 310, 314, 350, 362, 383, 402, 409, 417, 418, 461, 512, 521, 574, 706, 720, 766, 788, 857, 859]}, "(0, 0, ζ)": {"ζ = 0": [-72, -72, 0, 0, 0, 93, 104, 104, 107, 107, 114, 132, 132, 134, 140, 140, 141, 157, 157, 184, 193, 288, 288, 293, 293, 297, 371, 371, 400, 429, 437, 437, 440, 518, 518, 705, 711, 711, 716, 716, 864, 882], "ζ = 3/4*": [-69, -69, 31, 31, 54, 87, 87, 95, 114, 114, 115, 123, 133, 134, 134, 146, 146, 158, 158, 189, 193, 276, 276, 295, 295, 296, 376, 376, 399, 430, 436, 436, 439, 518, 518, 702, 707, 707, 719, 719, 868, 881], "ζ = 3/2": [-66, -66, 50, 50, 73, 73, 86, 97, 113, 115, 115, 117, 118, 135, 135, 156, 156, 158, 158, 184, 200, 270, 270, 291, 291, 295, 382, 382, 399, 434, 434, 434, 434, 518, 518, 700, 705, 705, 721, 721, 873, 878]}}, "density_of_states": {"bin_width_cm-1": 50, "percent_of_modes": [2, 14, 17, 9, 6, 6, 6, 6, 9, 2, 5, 2, 0, 0, 6, 3, 1, 5], "percent_imaginary": 0.7}, "mean_frequency_cm-1": null, "zero_point_energy_meV_per_atom": null, "vibrational_entropy_J_per_K_mol_atoms": null, "isochoric_heat_capacity_J_per_K_mol_atoms": null}, "structure": {"cell": {"a": 5.742, "c": 20.9}, "sites": [["Ba", "3a", 0, 0, 0], ["Ba", "6c", 0, 0, 0.2122], ["W", "6c", 0, 0, 0.3944], ["O", "9e", 0.5, 0, 0], ["O", "18h", 0.1584, 0.8416, 0.5624]], "relaxed_in": "r²SCAN", "starting_structure": "a calculated one from the Open Quantum Materials Database"}, "ground_state": {"method": "r²SCAN", "program": "our DFT code", "energy_above_hull_meV_per_atom": 0, "magnetic_order": "none"}, "notes_on_the_results": {"notes": ["There are imaginary modes at 2 of the 4 wavevectors that were calculated. The lowest calculated mode is 72i cm⁻¹ at Γ. It has 89% of its kinetic energy on O, and moves the atoms mostly perpendicular to c. O moves furthest. So the crystal would distort at 0 K, unless zero-point motion prevents it. Heat can make such a structure stable, which harmonic phonons can't show.", "The sums over the modes don't count as values, since they need every mode to be real. With every imaginary mode, which is 0.7% of all, taken as a real one of the same size, the sums over the zone give a mean frequency of 319 cm⁻¹, a zero-point energy of 59.3 meV per atom, and at 298 K an entropy of 24.9 and a heat capacity of 19.8 J/(K·mol of atoms). The lowest gap in the spectrum runs from 467 to 508 cm⁻¹."]}, "run_times": {"this_property": ["Our DFT code, r²SCAN single point (14 atoms, 128 k-points): 15 s on 4 vCPUs (AMD EPYC).", "Our DFT code, r²SCAN single point, 48 runs: from 9 s (14 atoms, 128 k-points) to 24 s (28 atoms, 64 k-points) on 16 vCPUs (AMD EPYC), summing to 14 min.", "Our DFT code, r²SCAN DFPT permittivity and Born charges with their ground state (14 atoms, 4×4×4 k-mesh, further k-points of its own for the field's response): 14 s on 16 vCPUs (AMD EPYC).", "phonopy, phonon spectrum and thermal properties from given force constants (14 atoms): 11 s on 4 vCPUs (Intel Xeon).", "phonopy, phonon density of states from given force constants (14 atoms): 5 s on 4 vCPUs (Intel Xeon).", "phonopy, phonon dispersion from given force constants (14 atoms): 2 s on 4 vCPUs (Intel Xeon).", "Together these used 3.9 vCPU-hours."]}}